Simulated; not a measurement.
{"series": "Loss of Me from GaMeₙ(OMe)₃₋ₙ as a radical, in the gas", "what_changes": "the number of Me ligands, n", "about": "These values are gathered from the members' own records, and the series may have further members that aren't given here. A pair of members is compared in the methods that have both. The methods disagree on it if two put it in opposite orders, each by more than any stated margin, and it's otherwise too close to tell if one is within that margin. Signs are counted likewise. A percentage is null where the mean size is within the margin. Agreement between methods doesn't show that they're right.", "quantities": [{"quantity": "the reaction's enthalpy at 298 K, in kJ/mol", "methods_and_checks": ["Single points, in Gaussian bases, on PBE0-D3(BJ) structures, with shared vibrational and spin–orbit terms. CCSD(T) is in a triple-zeta basis, with MP2's correction to quadruple zeta. A member may never have been made. The check that follows covers only the members that are marked as within it. On 36 measured main-group bond enthalpies (nearly all to H, halogens or alkyls, and none of them to Ga or In), ωB97M-V is off by a mean of 10 kJ/mol (3.1%), and passes the marks that were set beforehand."], "members": [{"member": "GaMe(OMe)2", "ωB97M-V": 321.4, "PBE0-D3(BJ)": 309.1, "r²SCAN-D4": 290.8, "ωB97M(2)": 325.5, "CCSD(T)": 327.0}, {"member": "GaMe2(OMe)", "ωB97M-V": 314.5, "PBE0-D3(BJ)": 303.8, "r²SCAN-D4": 287.7, "ωB97M(2)": 318.0, "CCSD(T)": 317.2}, {"member": "GaMe3", "ωB97M-V": 317.3, "PBE0-D3(BJ)": 307.4, "r²SCAN-D4": 292.7, "ωB97M(2)": 321.5, "CCSD(T)": 319.2}], "agreement": {"margin": 4.0, "all methods": {"on_each_member's_sign": {"agree": 3, "disagree": 0}, "on_each_pair's_order": {"agree": 0, "disagree": 0, "too_close_to_tell": 3}}, "PBE0-D3(BJ) against ωB97M-V": {"on_each_member's_sign": {"agree": 3, "disagree": 0}, "on_each_pair's_order": {"agree": 1, "disagree": 0, "too_close_to_tell": 2}, "mean_difference": -11.0, "mean_absolute_difference_as_percent_of_the_mean_size": 3.5, "mean_absolute_difference_in_changes_between_members_as_percent_of_their_mean_size": 34.8}, "r²SCAN-D4 against ωB97M-V": {"on_each_member's_sign": {"agree": 3, "disagree": 0}, "on_each_pair's_order": {"agree": 0, "disagree": 0, "too_close_to_tell": 3}, "mean_difference": -27.3, "mean_absolute_difference_as_percent_of_the_mean_size": 8.6, "mean_absolute_difference_in_changes_between_members_as_percent_of_their_mean_size": 87.0}, "ωB97M(2) against ωB97M-V": {"on_each_member's_sign": {"agree": 3, "disagree": 0}, "on_each_pair's_order": {"agree": 1, "disagree": 0, "too_close_to_tell": 2}, "mean_difference": 3.93, "mean_absolute_difference_as_percent_of_the_mean_size": 1.2, "mean_absolute_difference_in_changes_between_members_as_percent_of_their_mean_size": 10.1}, "CCSD(T) against ωB97M-V": {"on_each_member's_sign": {"agree": 3, "disagree": 0}, "on_each_pair's_order": {"agree": 2, "disagree": 0, "too_close_to_tell": 1}, "mean_difference": 3.4, "mean_absolute_difference_as_percent_of_the_mean_size": 1.1, "mean_absolute_difference_in_changes_between_members_as_percent_of_their_mean_size": 53.6}}}, {"quantity": "the length of the bond that breaks, in Å", "methods_and_checks": ["Relaxed in PBE0-D3(BJ), in the DFT code. On 33 measured gas-phase bond lengths, PBE0-D3(BJ) is off by a mean of 0.009 Å (0.5%), and passes the marks that were set beforehand."], "members": [{"member": "GaMe(OMe)2", "PBE0-D3(BJ)": 1.933}, {"member": "GaMe2(OMe)", "PBE0-D3(BJ)": 1.953}, {"member": "GaMe3", "PBE0-D3(BJ)": 1.965}]}]}